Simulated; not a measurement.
{"formula": "RuC4O4", "space_group": "Ibam", "property": "infrared spectrum", "method": {"name": "r²SCAN+rVV10, from the harmonic vibrations at Γ and the Born charges, with the response to a field in r²SCAN", "program": "dft", "known_error": "In our tests of r²SCAN on 200 measured infrared and Raman lines of 41 crystals, half of the frequencies were within 1.6% and nine in ten within 7%, soft ones worst, but no intensity was compared with a measurement."}, "notes": ["By symmetry, the optical modes are 8Ag + 8B1g + 4B2g + 4B3g, seen in Raman spectra alone; 4B1u + 9B2u + 9B3u, seen in infrared spectra alone; and 5Au, seen in neither.", "Only a few kinds of bond are examined in naming a mode's motion, so it may also stretch others.", "The lines are at their harmonic, transverse frequencies. Stability away from Γ wasn't calculated. Intensities are areas, averaged over directions and for a mole of the formula as it's written. A relative one has the largest as 100, and is null where symmetry forbids the line. Brackets give the direction of the field that is absorbed. Only the main shares of the kinetic energy are given.", "The remaining notes are on the crystal's structure and ground state.", "The gap in r²SCAN+rVV10 is typically 20 to 30% too narrow, by our tests."], "structure": {"cell": {"a": 6.768, "b": 13.975, "c": 5.726}, "sites": [["Ru", "4c", 0, 0, 0], ["C", "8j", 0.1211, 0.1257, 0], ["C", "8j", 0.2578, 0.9403, 0], ["O", "8j", 0.0904, 0.4045, 0], ["O", "8j", 0.1923, 0.1998, 0]], "relaxed_in": "r²SCAN+rVV10", "starting_structure": "a calculated one from the Materials Project"}, "values": {"infrared_active_lines": 22, "strongest_line_cm-1": 2002, "its_intensity_km_per_mol": 2884, "total_intensity_km_per_mol": 7569, "highest_polar_longitudinal_frequency_cm-1": 2099, "lines": [{"frequency_cm-1": 44, "symmetry": "B2u (∥ b)", "relative_intensity": 0, "raman_active": false, "kinetic_energy": "Ru 46%, O 32%, C 22%"}, {"frequency_cm-1": 48, "symmetry": "B3g", "relative_intensity": null, "raman_active": true, "kinetic_energy": "O 83%, C 17%", "motion": "shifts CO groups"}, {"frequency_cm-1": 49, "symmetry": "B1u (∥ c)", "relative_intensity": 0, "raman_active": false, "kinetic_energy": "O 83%, C 16%", "motion": "shifts CO groups"}, {"frequency_cm-1": 56, "symmetry": "Au", "relative_intensity": null, "raman_active": false, "kinetic_energy": "O 84%, C 16%", "motion": "shifts CO groups"}, {"frequency_cm-1": 67, "symmetry": "B3u (∥ a)", "relative_intensity": 0, "raman_active": false, "kinetic_energy": "Ru 59%, C 21%, O 20%"}, {"frequency_cm-1": 67, "symmetry": "B1u (∥ c)", "relative_intensity": 2, "raman_active": false, "kinetic_energy": "O 57%, Ru 42%"}, {"frequency_cm-1": 83, "symmetry": "B2g", "relative_intensity": null, "raman_active": true, "kinetic_energy": "O 81%, C 19%", "motion": "shifts CO groups"}, {"frequency_cm-1": 85, "symmetry": "Ag", "relative_intensity": null, "raman_active": true, "kinetic_energy": "O 80%, C 20%", "motion": "shifts CO groups"}, {"frequency_cm-1": 90, "symmetry": "B3g", "relative_intensity": null, "raman_active": true, "kinetic_energy": "O 84%, C 16%", "motion": "shifts CO groups"}, {"frequency_cm-1": 92, "symmetry": "B3u (∥ a)", "relative_intensity": 0, "raman_active": false, "kinetic_energy": "O 84%", "motion": "shifts CO groups"}, {"frequency_cm-1": 95, "symmetry": "B1g", "relative_intensity": null, "raman_active": true, "kinetic_energy": "O 81%, C 19%", "motion": "shifts CO groups"}, {"frequency_cm-1": 99, "symmetry": "B2u (∥ b)", "relative_intensity": 0, "raman_active": false, "kinetic_energy": "O 78%, Ru 15%", "motion": "shifts CO groups"}, {"frequency_cm-1": 113, "symmetry": "B2g", "relative_intensity": null, "raman_active": true, "kinetic_energy": "O 84%, C 16%", "motion": "shifts CO groups"}, {"frequency_cm-1": 119, "symmetry": "Au", "relative_intensity": null, "raman_active": false, "kinetic_energy": "O 88%", "motion": "shifts CO groups"}, {"frequency_cm-1": 121, "symmetry": "B3u (∥ a)", "relative_intensity": 0, "raman_active": false, "kinetic_energy": "O 86%", "motion": "shifts CO groups"}, {"frequency_cm-1": 136, "symmetry": "B2u (∥ b)", "relative_intensity": 0, "raman_active": false, "kinetic_energy": "O 80%", "motion": "shifts CO groups"}, {"frequency_cm-1": 150, "symmetry": "B1g", "relative_intensity": null, "raman_active": true, "kinetic_energy": "O 83%, C 17%", "motion": "shifts CO groups"}, {"frequency_cm-1": 162, "symmetry": "Ag", "relative_intensity": null, "raman_active": true, "kinetic_energy": "O 87%", "motion": "shifts CO groups"}, {"frequency_cm-1": 231, "symmetry": "Au", "relative_intensity": null, "raman_active": false, "kinetic_energy": "Ru 89%"}, {"frequency_cm-1": 362, "symmetry": "B1g", "relative_intensity": null, "raman_active": true, "kinetic_energy": "C 74%, O 26%", "motion": "turns CO groups"}, {"frequency_cm-1": 364, "symmetry": "Ag", "relative_intensity": null, "raman_active": true, "kinetic_energy": "C 78%, O 22%", "motion": "turns CO groups"}, {"frequency_cm-1": 401, "symmetry": "B3u (∥ a)", "relative_intensity": 0, "raman_active": false, "kinetic_energy": "O 38%, C 34%, Ru 28%", "motion": "shifts CO groups"}, {"frequency_cm-1": 403, "symmetry": "B2u (∥ b)", "relative_intensity": 1, "raman_active": false, "kinetic_energy": "O 38%, C 34%, Ru 28%", "motion": "shifts CO groups"}, {"frequency_cm-1": 408, "symmetry": "B3u (∥ a)", "relative_intensity": 2, "raman_active": false, "kinetic_energy": "O 38%, C 34%, Ru 28%", "motion": "shifts CO groups"}, {"frequency_cm-1": 411, "symmetry": "B2u (∥ b)", "relative_intensity": 0, "raman_active": false, "kinetic_energy": "O 38%, C 34%, Ru 28%", "motion": "shifts CO groups"}, {"frequency_cm-1": 436, "symmetry": "B3g", "relative_intensity": null, "raman_active": true, "kinetic_energy": "C 80%, O 20%", "motion": "turns CO groups"}, {"frequency_cm-1": 437, "symmetry": "B2g", "relative_intensity": null, "raman_active": true, "kinetic_energy": "C 79%, O 21%", "motion": "turns CO groups"}, {"frequency_cm-1": 457, "symmetry": "B1u (∥ c)", "relative_intensity": 0, "raman_active": false, "kinetic_energy": "C 84%, O 16%", "motion": "turns CO groups"}, {"frequency_cm-1": 462, "symmetry": "Au", "relative_intensity": null, "raman_active": false, "kinetic_energy": "C 82%, O 18%", "motion": "turns CO groups"}, {"frequency_cm-1": 466, "symmetry": "Ag", "relative_intensity": null, "raman_active": true, "kinetic_energy": "O 61%, C 39%", "motion": "shifts CO groups"}, {"frequency_cm-1": 467, "symmetry": "B1g", "relative_intensity": null, "raman_active": true, "kinetic_energy": "O 61%, C 39%", "motion": "shifts CO groups"}, {"frequency_cm-1": 475, "symmetry": "B1g", "relative_intensity": null, "raman_active": true, "kinetic_energy": "O 61%, C 39%", "motion": "shifts CO groups"}, {"frequency_cm-1": 477, "symmetry": "Ag", "relative_intensity": null, "raman_active": true, "kinetic_energy": "O 62%, C 38%", "motion": "shifts CO groups"}, {"frequency_cm-1": 482, "symmetry": "B3g", "relative_intensity": null, "raman_active": true, "kinetic_energy": "C 86%", "motion": "turns CO groups"}, {"frequency_cm-1": 485, "symmetry": "B2g", "relative_intensity": null, "raman_active": true, "kinetic_energy": "C 85%", "motion": "turns CO groups"}, {"frequency_cm-1": 516, "symmetry": "B1g", "relative_intensity": null, "raman_active": true, "kinetic_energy": "C 90%", "motion": "turns CO groups"}, {"frequency_cm-1": 517, "symmetry": "Ag", "relative_intensity": null, "raman_active": true, "kinetic_energy": "C 89%", "motion": "turns CO groups"}, {"frequency_cm-1": 542, "symmetry": "B1u (∥ c)", "relative_intensity": 56, "raman_active": false, "kinetic_energy": "C 77%", "motion": "turns CO groups"}, {"frequency_cm-1": 604, "symmetry": "B2u (∥ b)", "relative_intensity": 0, "raman_active": false, "kinetic_energy": "C 80%", "motion": "turns CO groups"}, {"frequency_cm-1": 606, "symmetry": "B3u (∥ a)", "relative_intensity": 4, "raman_active": false, "kinetic_energy": "C 80%", "motion": "turns CO groups"}, {"frequency_cm-1": 611, "symmetry": "B3u (∥ a)", "relative_intensity": 0, "raman_active": false, "kinetic_energy": "C 80%", "motion": "turns CO groups"}, {"frequency_cm-1": 612, "symmetry": "B2u (∥ b)", "relative_intensity": 3, "raman_active": false, "kinetic_energy": "C 80%", "motion": "turns CO groups"}, {"frequency_cm-1": 653, "symmetry": "Au", "relative_intensity": null, "raman_active": false, "kinetic_energy": "C 81%", "motion": "turns CO groups"}, {"frequency_cm-1": 2002, "symmetry": "B3u (∥ a)", "relative_intensity": 100, "raman_active": false, "kinetic_energy": "C 57%, O 43%", "motion": "stretches C–O"}, {"frequency_cm-1": 2014, "symmetry": "B2u (∥ b)", "relative_intensity": 18, "raman_active": false, "kinetic_energy": "C 57%, O 43%", "motion": "stretches C–O"}, {"frequency_cm-1": 2018, "symmetry": "B3u (∥ a)", "relative_intensity": 9, "raman_active": false, "kinetic_energy": "C 57%, O 43%", "motion": "stretches C–O"}, {"frequency_cm-1": 2029, "symmetry": "B2u (∥ b)", "relative_intensity": 65, "raman_active": false, "kinetic_energy": "C 58%, O 42%", "motion": "stretches C–O"}, {"frequency_cm-1": 2065, "symmetry": "B1g", "relative_intensity": null, "raman_active": true, "kinetic_energy": "C 61%, O 39%", "motion": "stretches C–O"}, {"frequency_cm-1": 2068, "symmetry": "Ag", "relative_intensity": null, "raman_active": true, "kinetic_energy": "C 61%, O 39%", "motion": "stretches C–O"}, {"frequency_cm-1": 2082, "symmetry": "B1g", "relative_intensity": null, "raman_active": true, "kinetic_energy": "C 61%, O 39%", "motion": "stretches C–O"}, {"frequency_cm-1": 2177, "symmetry": "Ag", "relative_intensity": null, "raman_active": true, "kinetic_energy": "C 62%, O 38%", "motion": "stretches C–O"}]}, "ground_state": {"method": "r²SCAN+rVV10", "program": "dft", "energy_above_hull_meV_per_atom": 230, "magnetic_order": "none"}, "notes_on_the_results": {"notes": ["The Born charges, as means over directions and each element's atoms, are −3.53 for Ru, 2.02 for C and −1.14 for O. A line's dipole needn't follow from the mean Born charges, since their principal values run from −5.68 to −2.27 for Ru, from 0.50 to 3.64 for C and from −2.67 to −0.24 for O."]}, "run_times": {"this_property": ["r²SCAN+rVV10 finite-difference Γ-point phonons with their ground state (18 atoms, 72 k-points): 7 s on one H100 GPU.", "r²SCAN DFPT permittivity and Born charges with their ground state (18 atoms, 72 k-points, further k-points of its own for the field's response): 13 s on 16 vCPUs (AMD EPYC).", "Together these used 3.5 vCPU-minutes and 7 s of an H100."]}}